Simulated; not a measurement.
{"formula": "Li2GdYF8", "space_group": "I-4", "property": "refractive index and optical absorption", "method": {"name": "r²SCAN by independent particles, moved to HSE06's gap, without excitons, local fields, phonons or spin–orbit coupling", "program": "dft", "known_error": "We have no test on magnets, and in our tests on 54 other crystals with direct gaps over 1.2 eV, it missed the refractive index measured below the gap by 3% on average."}, "notes": ["In a magnet one shift for all transitions is crude, and those within an ion's own shell, which colour many such crystals, are missing. r²SCAN misplaces the f levels of Gd, so the transitions from or to them are unreliable.", "The onsets rest on HSE06's gap, which is too narrow in such halides, and leave out excitons, which lower a real edge and so take back part of that error. In our tests on five, that gap lay from 1.5 eV under the measured edge of absorption to 0.3 above it.", "Coordinates of k are in the reciprocal axes of the conventional cell.", "The remaining notes are on the crystal's structure and ground state.", "The gap of a halide in r²SCAN is typically 25 to 35% too narrow, by our tests.", "r²SCAN can choose the wrong magnetic order, or give one to a crystal that really has none."], "caution": "The crystal's structure or ground state is in some doubt; see the notes after the results.", "structure": {"cell": {"a": 5.183, "c": 10.843}, "sites": [["Li", "2a", 0, 0, 0], ["Li", "2c", 0, 0.5, 0.25], ["Gd", "2b", 0, 0, 0.5], ["Y", "2d", 0, 0.5, 0.75], ["F", "8g", 0.1587, 0.2795, 0.9179], ["F", "8g", 0.1653, 0.7795, 0.3292]], "relaxed_in": "r²SCAN", "starting_structure": "a calculated one from the Alexandria database"}, "values": {"refractive_index_at_long_wavelengths": 1.46, "electronic_permittivity": 2.13, "refractive_index_at_589_nm": 1.46, "refractive_index_at_589_nm_by_polarisation": {"across c": 1.46, "along c": 1.47}, "birefringence_at_long_wavelengths": 0.012, "birefringence_at_589_nm": 0.013, "abbe_number": 130, "onset_of_direct_absorption_at_1_per_μm_eV": 10.18, "onset_above_band_gap_eV": 0.04, "onset_of_direct_absorption_at_10_per_μm_eV": 11.72, "direct_absorption_at_589_nm_per_μm": 0, "efficiency_of_an_ideal_solar_cell_0.5_μm_thick_by_direct_absorption_percent": 0.0}, "ground_state": {"method": "r²SCAN", "program": "dft", "energy_above_hull_meV_per_atom": 2, "magnetic_order": "ferromagnetic", "kind_of_order_is_decided_in_this_method": false}, "notes_on_the_results": {"notes": ["Every transition is moved up by 3.21 eV, which makes the least direct gap 10.15 eV, as in HSE06. That is also its band gap, to within 0.02 eV.", "The transition across r²SCAN's least direct gap, at the zone-boundary point k = (0, 0, 1), is forbidden or nearly so: its Kane energy 2|p|²/m is under 0.01 eV. The first transition at that point whose mean Kane energy is 1 eV or more lies 2.45 eV higher.", "The polarisations' onsets lie close together: their spread, from where one reaches 1 per μm to where all do, is 0.01 eV.", "Up to 17 eV, the mean ε₂, smoothed by 0.1 eV, has peaks of 0.24 at 10.5 eV, 0.64 at 11.9 eV and 3.8 at 14.4 eV.", "The remaining notes are on the crystal's structure and ground state.", "The magnetic order is undecided, since the lowest states are too close to rank with confidence."]}, "run_times": {"this_property": ["HSE06 single point with band energies (12 atoms, 32 k-points, bands at 4 k-points, spin-polarised): 20 s on 16 vCPUs (AMD EPYC).", "r²SCAN single point with independent-particle optics (12 atoms, 256 k-points, 104 bands, k·p interpolation between the k-points, spin-polarised): 66 s on 4 vCPUs (AMD EPYC).", "r²SCAN single point with independent-particle optics (12 atoms, 256 k-points, 1 k-point for the optics, 43 empty bands, spin-polarised): 71 s on 4 vCPUs (AMD EPYC).", "Together these used 14 vCPU-minutes."]}}